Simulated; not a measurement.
{"what": "The least recoil energy that knocks AlBr off a surface, as in sputtering and in the ion step of plasma atomic layer etching", "surface": "bare Al(110), then modified (added Br: 12 in the cell, or 13.3 per nm²)", "kick": "It's given to the group AlBr, led by its Al, with ligands that it shared with its neighbours, along the outward normal. All its atoms get the same velocity, whereas a real collision usually hits one. Of a recoil of the Al alone, only 25% would be the motion of the group as a whole, so its threshold could be quite different.", "series": "Other records change the material, its ending, the modifier, its coverage, the kicked atoms or the angle.", "method": "Born–Oppenheimer molecular dynamics in plane-wave PAW DFT, with r²SCAN in VASP, a cutoff of 400 eV and no dipole correction. It has a shifted 2×2 mesh, Gaussian smearing of 0.2 eV, whose free energy it follows, and the PAW files Al and Br.", "search": "The kicked atoms are given one common velocity, and the rest start still, at 0 K. Velocity Verlet moves them on VASP's forces, with no thermostat and a time step that keeps each move under about 0.1 Å. As bonds stretch, the electrons are solved again from spin-polarised starts, and a lower state is taken. A trial near the threshold then goes back to about where that state became the lower. The energy that it still gains is added to the outward motion of the kicked atoms and their ligands. A trial ends once the leading atom has turned back, or has come clear, with whatever it carries, by 2.5 Å more than the covalent radii's sum and at least 4 Å, or by 0.8 Å less once it's over the whole slab and pulled by under 0.2 eV/Å. One that does neither in 1.6 ps or 700 steps, or that nears the slab's next image, counts as not leaving. One that is clear counts as leaving if it has energy to spare. That is its kinetic energy along the normal, less the binding that remains and the numerical drift of the total energy, of which a hot molecule, or one with atoms that weren't kicked, is charged only its rise's share. The binding comes from the slab and the fragment calculated apart, each neutral and as it stands. Kicks are tried until one that takes it off and one that doesn't lie within 6%. That assumes that a stronger kick never does less, which can fail where the atom runs into others or can take them with it. Where that seemed likely, a weaker kick was tried too.", "limits": "This is one site and one direction, and counts only the first flight. What leaves is taken to be neutral, and the electrons stay in their lowest state that was found. Their total spin is free to change, which a real flight may be too quick for, and would then cost more. There are no vibrations, which would spread the threshold, and no spin–orbit coupling, which would lower it for a heavy open-shell atom. It isn't the ion energy at which sputtering begins, since an ion passes on only part of its energy, and that has to be turned outwards.", "check_against_measurements": "Three thresholds in r²SCAN were checked against electron-beam damage. A threshold's largest part is the energy to free an atom, which was checked by 24 elements' cohesive energies, without zero-point or spin–orbit terms. In r²SCAN those are a mean of 0.36 eV (6%) off, and the differences between elements 0.51 eV (25%), of which 94% have the right sign. The three thresholds meet the marks that were set beforehand, but those differences miss theirs, of 20%, so a comparison between elemental solids is rough. Al's own cohesive energy is 3.61 eV, 6.5% over the measured one (Kittel, 2005). Its bonds to other elements weren't checked.", "slab": "Al₆₄Br₁₂, over 90 Å². The slab was cut from the bulk crystal, with 8 atomic layers. The lowest 3 are held at the bulk's places. The modified layer is the lowest, in r²SCAN+rVV10 in our DFT code, of those that learned potentials proposed after 12,861 trial structures. A plasma leaves a layer that is less ordered, and often thicker. Its lattice is r²SCAN+rVV10's, from our DFT code. Its free atoms were relaxed in r²SCAN in VASP, to a largest force of 0.04 eV/Å.", "threshold_in_r²SCAN": {"eV": 9.82, "between_eV": [9.556, 10.08], "found": "as the middle of those two kicks, to within 2.7%", "the_Al_leaves_just_above_it_as": "Al₃Br₇, so stretched that it may come apart"}, "doubts": ["Some of these results are doubtful; see the notes after them."], "the_kicked_atoms": {"about": "In r²SCAN, before the kick. Bonds are judged by distance, up to 1.25 times the covalent radii's sum, but none is counted between a compound's cations, and only one for an H on a non-metal. Bader's charges scatter by about 0.1 e between like atoms.", "kicked_mass_Da": 106.9, "depth_of_the_Al_under_the_highest_atom_Å": 5.65, "bonds_to_the_rest_Å": {"Al–Al": [2.73, 2.74, 2.75, 2.76, 2.78, 2.83], "Br–Al": [2.42]}, "bonds_within_the_group_Å": {"Al–Br": [2.62]}, "in_the_way": "Going straight, a kicked Al would pass 1.87 Å from Al 63. They're 4.32 Å apart at rest, and their covalent radii sum to 2.42. That atom is carried off too.", "Bader_charges_e": {"the_kicked_Al": 0.2, "the_whole_group": -0.61, "mean_of_the_atoms_that_hold_it": {"Al": 0.46}}}, "frozen_removal_energy": {"about": "The energy to take the kicked atoms far away with every atom frozen, theirs and the slab's, as single points on the r²SCAN structure. The slab and the free atoms are each neutral, and each the lowest that a few starting spins led to. The other methods start from r²SCAN's electronic states, and only rVV10 has long-range dispersion. Nothing relaxes, so it's more than a desorption energy.", "eV": {"r²SCAN": 4.15, "r²SCAN+rVV10": 4.57, "PBEsol": 4.17, "RPBE": 3.02}, "the_methods": "agree that it costs energy", "spread_eV": 1.55, "spread_%_of_r²SCAN's": 37.4, "moments_in_r²SCAN_μB": {"free AlBr": 0, "the slab that is left": 0.48}}, "trials_in_r²SCAN": [{"kick_eV": 6.116, "outcome": "the Al turned back", "kicked_atoms_that_tore_off_the_Al": ["Br"], "after_fs": 889, "steps_calculated": 233, "highest_rise_of_the_group's_centre_Å": 2.59, "drift_of_the_total_energy_%_of_the_kick": 0.8}, {"kick_eV": 7.645, "outcome": "the Al turned back", "kicked_atoms_that_tore_off_the_Al": ["Br"], "after_fs": 524, "steps_calculated": 141, "highest_rise_of_the_group's_centre_Å": 3.74, "drift_of_the_total_energy_%_of_the_kick": -2.1}, {"kick_eV": 9.556, "outcome": "the Al turned back", "kicked_atoms_that_tore_off_the_Al": ["Br"], "others_that_flew_clear_and_were_taken_out": ["AlBr₃, with 1.14 eV along the normal"], "after_fs": 713, "steps_calculated": 195, "highest_rise_of_the_group's_centre_Å": 6.17, "drift_of_the_total_energy_%_of_the_kick": -1.2}, {"kick_eV": 10.08, "outcome": "Al₃Br₇ leaves, and is so stretched that it may come apart", "after_fs": 1014, "steps_calculated": 286, "highest_rise_of_the_group's_centre_Å": 10.22, "kinetic_energy_along_the_normal_eV": 0.51, "binding_that_remains_eV": 0.08, "spare_eV": 0.46, "drift_of_the_total_energy_%_of_the_kick": -0.6}, {"kick_eV": 10.64, "outcome": "AlBr leaves", "after_fs": 528, "steps_calculated": 175, "highest_rise_of_the_group's_centre_Å": 9.17, "kinetic_energy_along_the_normal_eV": 1.09, "binding_that_remains_eV": -0.04, "spare_eV": 1.18, "drift_of_the_total_energy_%_of_the_kick": -0.8}, {"kick_eV": 11.85, "outcome": "AlBr leaves", "after_fs": 387, "steps_calculated": 139, "highest_rise_of_the_group's_centre_Å": 10.2, "kinetic_energy_along_the_normal_eV": 3.02, "binding_that_remains_eV": 0.21, "spare_eV": 2.9, "drift_of_the_total_energy_%_of_the_kick": -0.9}, {"kick_eV": 14.81, "outcome": "AlBr leaves", "after_fs": 249, "steps_calculated": 114, "highest_rise_of_the_group's_centre_Å": 8.93, "kinetic_energy_along_the_normal_eV": 5.57, "binding_that_remains_eV": 0.13, "spare_eV": 5.54, "drift_of_the_total_energy_%_of_the_kick": -0.8}], "the_slowest_flight_that_left": {"about": "In r²SCAN, after the kick of 10.08 eV. The rise, the kinetic energy and the pull are along the normal, for the centre of mass of the kicked atoms with any ligands that hung on them, less any that have broken away. Their moment is that within the PAW spheres, which hold only part of it.", "columns": ["fs", "rise_Å", "kinetic_energy_eV", "the_cell's_potential_energy_eV", "pull_back_eV_per_Å", "moment_μB"], "rows": [[13.66, 0.57, 9.11, 0.88, 3.03, 0.0], [24.84, 1.01, 7.63, 1.97, 3.6, 0.0], [39.5, 1.52, 5.72, 3.55, 3.92, 0.0], [57.12, 2.03, 3.78, 5.03, 3.46, 0.0], [78.87, 2.53, 2.42, 5.03, 1.84, 0.0], [104.28, 3.03, 1.89, 4.86, 0.44, 0.0], [133.99, 3.57, 1.76, 4.96, 0.31, 0.0], [161.26, 4.03, 1.49, 5.33, 0.84, 0.0], [192.43, 4.5, 0.99, 5.86, 1.15, 0.0], [232.84, 5.01, 1.12, 5.77, -1.47, 0.0], [268.66, 5.51, 0.89, 5.8, 1.15, 0.0], [325.73, 6.01, 0.14, 5.71, 0.68, 0.0], [423.13, 6.5, 0.09, 6.16, 0.24, 0.0], [530.35, 7.03, 0.29, 6.13, -0.52, 0.0], [591.02, 7.52, 0.4, 6.84, -0.11, 0.0], [650.53, 8.03, 0.42, 6.52, 0.01, 0.0], [706.65, 8.5, 0.33, 6.27, 0.4, 0.0], [781.53, 9.01, 0.24, 6.22, -0.06, 0.0], [853.55, 9.52, 0.32, 6.2, -0.21, 0.0], [919.06, 10.02, 0.15, 6.24, 1.83, 0.0]], "hardest_pull_eV_per_Å": 3.93, "at_a_rise_of_Å": 1.6, "as_Al₃Br₇_comes_clear": {"angle_from_the_normal_deg": 20, "kinetic_energy_of_its_sideways_motion_eV": 0.07, "kinetic_energy_of_its_rotation_and_vibration_eV": 2.41, "kinetic_energy_of_the_slab_eV": 1.37, "largest_move_of_an_atom_of_the_slab_Å": 2.16}}, "tests_of_the_method": {"The frozen removal energy in r²SCAN on a shifted 3×4 mesh": {"eV": 4.17, "difference_eV": 0.01, "difference_%": 0.3}}, "structure": {"about": "In Å, with atoms counted from 0.", "cell": [[11.281, 0.0, 0.0], [0.0, 7.977, 0.0], [0.0, 0.0, 29.4]], "symbols": ["Al", "Al", "Al", "Al", "Al", "Al", "Al", "Al", "Al", "Al", "Al", "Al", "Al", "Al", "Al", "Al", "Al", "Al", "Al", "Al", "Al", "Al", "Al", "Al", "Al", "Al", "Al", "Al", "Al", "Al", "Al", "Al", "Al", "Al", "Al", "Al", "Al", "Al", "Al", "Al", "Al", "Al", "Al", "Al", "Al", "Al", "Al", "Al", "Al", "Al", "Al", "Al", "Al", "Al", "Al", "Al", "Al", "Al", "Al", "Al", "Al", "Al", "Al", "Al", "Br", "Br", "Br", "Br", "Br", "Br", "Br", "Br", "Br", "Br", "Br", "Br"], "positions": [[1.41, 1.994, 2.0], [1.41, 5.983, 2.0], [4.23, 1.994, 2.0], [4.23, 5.983, 2.0], [7.051, 1.994, 2.0], [7.051, 5.983, 2.0], [9.871, 1.994, 2.0], [9.871, 5.983, 2.0], [2.82, 3.988, 3.41], [2.82, 0.0, 3.41], [5.64, 3.988, 3.41], [5.64, 0.0, 3.41], [8.461, 3.988, 3.41], [8.461, 0.0, 3.41], [0.0, 3.988, 3.41], [0.0, 0.0, 3.41], [4.23, 5.983, 4.82], [4.23, 1.994, 4.82], [7.051, 5.983, 4.82], [7.051, 1.994, 4.82], [9.871, 5.983, 4.82], [9.871, 1.994, 4.82], [1.41, 5.983, 4.82], [1.41, 1.994, 4.82], [5.64, 0.003, 6.304], [5.63, 3.989, 6.218], [8.46, -0.001, 6.237], [8.466, 3.989, 6.299], [0.007, -0.002, 6.23], [0.0, 3.992, 6.266], [2.801, 0.005, 6.251], [2.816, 3.994, 6.254], [7.048, 1.996, 7.719], [7.047, 5.993, 7.724], [9.883, 2.013, 7.713], [9.882, 5.963, 7.712], [1.4, 2.008, 7.743], [1.405, 5.974, 7.745], [4.213, 1.975, 7.726], [4.218, 6.011, 7.724], [8.492, 4.008, 9.218], [8.449, 0.012, 9.093], [-0.009, 3.997, 9.239], [-0.008, -0.006, 9.105], [2.853, 3.986, 9.147], [2.775, 0.001, 9.147], [5.611, 3.996, 9.046], [5.657, 0.014, 9.249], [9.891, 5.994, 10.6], [9.886, 1.992, 10.556], [1.411, 5.902, 10.72], [1.419, 2.041, 10.68], [4.231, 6.009, 10.645], [4.246, 1.932, 10.684], [7.059, 5.947, 10.543], [7.045, 2.077, 10.548], [0.008, 0.026, 11.908], [-1.469, 12.889, 15.988], [2.77, -0.031, 11.937], [2.911, 3.948, 11.973], [1.413, -0.248, 15.888], [5.641, 4.011, 11.875], [8.525, 0.006, 11.826], [4.756, 3.644, 15.867], [1.806, 1.11, 17.618], [-1.787, 10.939, 17.067], [6.341, 4.443, 14.234], [7.19, 0.423, 13.638], [4.471, -2.682, 17.374], [2.766, -4.593, 14.525], [-2.813, 14.582, 16.62], [5.493, 1.683, 16.664], [-1.12, 12.565, 13.713], [-0.274, 0.566, 14.487], [3.271, 15.378, 14.454], [0.787, -2.366, 16.768]], "held_atoms": [0, 1, 2, 3, 4, 5, 6, 7, 8, 9, 10, 11, 12, 13, 14, 15, 16, 17, 18, 19, 20, 21, 22, 23], "kicked_atoms": [59, 69], "direction_of_the_kick": [0, 0, 1], "moves_of_over_0.2_Å_by_the_end_of_the_trial_at_10.08_eV": {"Al 44": [0.04, -0.06, 0.2], "Al 48": [0.02, -0.05, -0.23], "Al 50": [0.01, 0.01, -0.3], "Al 51": [-0.02, -0.11, -0.21], "Al 54": [0.04, -0.06, 0.3], "Al 56": [0.01, -0.17, -0.21], "Al 57": [0.83, -0.24, -1.01], "Al 59": [1.1, -0.99, 12.18], "Al 60": [1.29, -0.08, 2.69], "Al 61": [-0.27, -0.07, 0.02], "Al 62": [0.25, -0.2, 0.24], "Al 63": [1.47, -0.31, 6.63], "Br 64": [-1.18, -1.13, 1.37], "Br 65": [0.92, -0.44, -1.14], "Br 66": [-2.3, -1.57, 7.46], "Br 67": [-0.03, 0.79, -0.34], "Br 68": [2.86, -0.83, 3.19], "Br 69": [3.31, 1.36, 9.55], "Br 70": [0.35, -0.76, -2.0], "Br 71": [1.99, 0.07, 6.74], "Br 72": [1.31, -1.11, -0.91], "Br 73": [3.64, 0.61, 2.58], "Br 74": [0.77, -0.89, 5.32], "Br 75": [0.3, 0.57, -1.69]}}, "notes_on_the_results": {"doubts": ["A kick of 6.116 eV already tears Br off the Al, which stays. So the kick that the Al needs doesn't show how strongly it's held."]}, "run_times": ["r²SCAN relaxation in VASP (76 atoms): 891 s on 32 vCPUs (AMD EPYC).", "single point in VASP (r²SCAN), 8 runs (66 to 76 atoms): 131 to 2,827 s each on 32 vCPUs (AMD EPYC, Intel Xeon).", "single points of a free atom or molecule in VASP, in several spin states (r²SCAN), 5 runs (2 to 10 atoms): 48 to 139 s each on 16 vCPUs (AMD EPYC).", "a leg of a r²SCAN trajectory in VASP, 11 runs (76 atoms): 2,089 to 9,206 s each on 32 vCPUs (AMD EPYC, Intel Xeon).", "single points in VASP (r²SCAN, r²SCAN+rVV10, PBEsol, RPBE), 2 runs (74 to 76 atoms): 197 to 1,826 s each on 32 vCPUs (Intel Xeon).", "single points of a free atom or molecule in VASP, in several spin states (r²SCAN, r²SCAN+rVV10, PBEsol, RPBE) (2 atoms): 72 s on 16 vCPUs (AMD EPYC).", "r²SCAN single point in VASP, with Bader's charges by critic2 (76 atoms): 258 s on 32 vCPUs (AMD EPYC)."]}